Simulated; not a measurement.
{"formula": "Ag2CrTi2S6", "space_group": "C2/m", "property": "a calculation that gave no result", "of": {"calculation": "a fit to the energies of spin orders", "settings": {"transition": "Néel"}}, "method": {"name": "a fit to the energies of spin orders, for the crystal as relaxed in r²SCAN", "program": "The DFT code for the ground state"}, "notes": ["The remaining notes are on the crystal's structure and ground state.", "r²SCAN can choose the wrong magnetic order, or give one to a crystal that really has none."], "caution": "The crystal's structure or ground state is in some doubt; see the notes after the results.", "structure": {"cell": {"a": 5.996, "b": 10.659, "c": 8.139, "beta": 125.48}, "sites": [["Ag", "4g", 0, 0.1456, 0], ["Cr", "2c", 0, 0, 0.5], ["Ti", "4h", 0, 0.3506, 0.5], ["S", "4i", 0.498, 0, 0.72], ["S", "8j", 0.0005, 0.1652, 0.3007]], "relaxed_in": "r²SCAN", "starting_structure": "a calculated one from the Alexandria database"}, "ground_state": {"method": "r²SCAN", "program": "dft", "energy_above_hull_meV_per_atom": 39, "magnetic_order": "antiferromagnetic"}, "notes_on_the_results": {"notes": ["The calculation in r²SCAN gave no ordering temperature. The couplings were to be fitted to the energies of collinear orders. 16 runs were made, in cells of up to 22 atoms, of which 5 are left out, for moments that changed their sizes or directions. The k-meshes have 45 to 100 points. That leaves too few to fix the couplings, so there are no values. Spins that turn over or change size with their order don't follow a Heisenberg model.", "The remaining notes are on the crystal's structure and ground state.", "The crystal's relaxation moved far from the starting structure.", "Calculated moments can open a gap as narrow as this crystal's in one that is really a metal, as r²SCAN's do in TaSe₂, though a real gap may also be wider."]}, "run_times": {"this_calculation": ["r²SCAN single point, 13 runs (22 atoms, spin-polarised): from 14 s (45 k-points) to 55 s (60 k-points) on 16 vCPUs (AMD EPYC), summing to 5.2 min.", "r²SCAN single point, 3 runs (11 atoms, 100 k-points, spin-polarised): 24 to 49 s each on 4 vCPUs (AMD EPYC), summing to 1.7 min.", "Together these used 90 vCPU-minutes."]}}